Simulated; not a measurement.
{"formula": "BaNi(CO3)2", "space_group": "R-3", "property": "band gap and magnetic moments under pressure", "method": {"name": "r²SCAN+U (U = 2.4 eV on Ni), from cells of slightly less and more volume with the shape and atoms relaxed, at 0 K", "program": "dft", "known_error": "In our tests of r²SCAN on nine mostly stiff crystals without moments, the gap's dE/d ln V was on average 1.0 eV from the measured one and its dE/dP 7 meV per GPa, though a soft crystal's error per GPa can be many times that, and those tests say nothing of a magnet's slopes."}, "notes": ["The remaining notes are on the crystal's structure and ground state.", "In our tests on oxides of divalent Mn or Ni, the gap in r²SCAN with a U was mostly too narrow, by up to 1.8 eV.", "r²SCAN+U can choose the wrong magnetic order, or give one to a crystal that really has none."], "structure": {"cell": {"a": 4.982, "c": 17.132}, "sites": [["Ba", "3a", 0, 0, 0], ["Ni", "3b", 0, 0, 0.5], ["C", "6c", 0, 0, 0.2353], ["O", "18f", 0.0791, 0.2883, 0.238]], "relaxed_in": "r²SCAN+U (U = 2.4 eV on Ni)", "starting_structure": "a guess, made by putting other elements into a known structure and scaling its cell"}, "values": {"gap_slope_with_pressure_meV_per_GPa": 17.8, "gap_slope_with_log_volume_eV": -1.35, "least_direct_gap_slope_with_log_volume_eV": -1.43, "log_moment_slope_with_log_volume": 0.03, "hydrostatic_bulk_modulus_GPa": 75.8}, "ground_state": {"method": "r²SCAN+U", "program": "dft", "energy_above_hull_meV_per_atom": 34, "band_gap_eV": 3.95, "magnetic_order": "antiferromagnetic"}, "notes_on_the_results": {"notes": ["With 2% less and more volume (steps of 0.02 in ln V), and the shape and atoms relaxed, in the same magnetic order, the pressure changes by +1.55 and −1.48 GPa, which is a bulk modulus of 75.8 GPa. Each 1% of volume changes a by 0.10% and c by 0.80%.", "The r²SCAN+U gap changes by +24 meV when squeezed and by −30 meV when stretched, so dE/d ln V is −1.35 eV and dE/dP is 17.8 meV per GPa.", "The least direct gap changes by +25 meV when squeezed and by −32 meV when stretched, so its dE/d ln V is −1.43 eV and its dE/dP is 18.9 meV per GPa.", "The integral of the spin density's size, which is 0.20 μB per atom, changes by −0.07% when squeezed and by +0.06% when stretched, so d ln m/d ln V is 0.03."]}, "run_times": {"this_property": ["r²SCAN+U relaxation in a fixed cell, 9 runs (20 atoms, 168 k-points, spin-polarised): from 34 s (2 steps) to 2.0 min (5 steps) on 16 vCPUs, summing to 9.6 min.", "r²SCAN+U single point with band energies, 3 runs (20 atoms, 168 k-points, bands at 95 k-points, spin-polarised): 26 to 46 s each on 16 vCPUs (AMD EPYC), summing to 98 s.", "Together these used 3.0 vCPU-hours."]}}